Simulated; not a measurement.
{"formula": "MgTi2CoIr2Ga2", "space_group": "P-4m2", "property": "magnetic ground state among collinear orders", "method": {"name": "r²SCAN", "program": "dft", "known_error": "On metals of V to Ni other than oxides and halides in our tests, it told rightly whether a magnet has a net moment or is an antiferromagnet in 82 of 96, made strong magnets' net moments 14% too large on average, and gave moments to 13 of 22 that have no magnetic order. Its competing phases and elements may have used any of our builds. Put on one zero, their energies agreed within 0.13 meV per atom in nine of ten, but about one magnetic run in fifty ended in another state."}, "notes": ["The moments are spins alone, and a site's is that within a sphere whose radius is about 0.4 of its atom's shortest bond.", "A label such as Ir1 counts that element's sites, in the structure's order.", "The values with spin–orbit coupling rest on a further run, with no atom moved and the spins started along c. All the others leave it out.", "r²SCAN puts the magnetic metals Cr, Fe and Co too low in energy beside many of their compounds, so one that has been made can seem unstable, most of all where that element is among its competing phases.", "Plain r²SCAN's moments in the antiferromagnetic metals that we tested were about right where the measured ones are large, but 1 to 2 μB too high where those are about 2 μB or less. Plain r²SCAN also gives moments, small or large, to many metals that have no magnetic order."], "caution": "Some of these results are doubtful; see the notes after them.", "structure": {"cell": {"a": 4.303, "c": 6.181}, "sites": [["Mg", "1a", 0, 0, 0], ["Ti", "2g", 0, 0.5, 0.2644], ["Co", "1c", 0.5, 0.5, 0.5], ["Ir", "1b", 0.5, 0.5, 0], ["Ir", "1d", 0, 0, 0.5], ["Ga", "2g", 0, 0.5, 0.7406]], "relaxed_in": "r²SCAN", "starting_structure": "a calculated one from the Open Quantum Materials Database"}, "values": {"magnetic_order": "antiferromagnetic", "kind_of_order_is_decided_in_this_method": true, "net_moment_μB_per_formula_unit": 0.0, "site_moments_μB": {"Co": [1.63, -1.63], "Ir1": [0.11, -0.11]}, "with_spin_orbit": {"sizes_of_spin_moments_μB": {"Co": 1.63}}, "without_it_on_the_same_k_points": {"sizes_of_spin_moments_μB": {"Co": 1.63}}, "list_of_orders": [{"order": "the ground state's order (spins opposed in all of the Co–Co pairs at 4.30 Å and none at 6.18 Å)", "energy_meV_per_magnetic_atom": -25}, {"order": "parallel spins", "energy_meV_per_magnetic_atom": 0}, {"order": "spins opposed in all of the Co–Co pairs at 4.30 Å and all at 6.18 Å", "energy_meV_per_magnetic_atom": 44}, {"order": "spins opposed in half of the Co–Co pairs at 4.30 Å and none at 6.18 Å", "energy_meV_per_magnetic_atom": 53}]}, "ground_state": {"method": "r²SCAN", "program": "dft", "energy_above_hull_meV_per_atom": 57}, "notes_on_the_results": {"notes": ["By their coarse meshes of k-points, the list's energies can be several meV off.", "Spins are opposed in all of the Co–Co pairs at 4.30 Å and in none at 6.09 Å. The spins form alternating (110) layers, 3.0 Å apart.", "This is the lowest state found from seven collinear starts. The list's distances and energies, per Co, are from rougher runs with fewer k-points, on the structure relaxed from parallel spins. With the full k-points, and relaxed only where that promised a gain, this state lies 27 meV per Co below parallel spins. Relaxing this order promised next to no gain, so its structure is the one to which the parallel start relaxed. The list leaves out further states, from +58 up."]}}